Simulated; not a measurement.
{"formula": "Ca6PS4", "space_group": "Cmcm", "property": "magnetic ground state among collinear orders", "method": {"name": "r²SCAN", "program": "dft", "known_error": "On metals with no moment on V to Ni or in an f shell in our tests, it told rightly whether a magnet has a net moment or is an antiferromagnet in 4 of 7, gave moments to 7 of 18 that have no magnetic order, and made weak magnets' moments several times too large. Its competing phases and elements may have used any of our builds. Put on one zero, their energies agreed within 0.13 meV per atom in nine of ten, but about one magnetic run in fifty ended in another state."}, "notes": ["The moments are spins alone, and a site's is that within a sphere whose radius is about 0.4 of its atom's shortest bond.", "A label such as Ca2 counts that element's sites, in the structure's order.", "The polarisation is averaged over about 0.1 eV.", "r²SCAN can give a metal moments that are too large, or that the real one lacks, and can choose the wrong order."], "caution": "Some of these results are doubtful; see the notes after them.", "values": {"magnetic_order": "ferromagnetic", "kind_of_order_is_decided_in_this_method": false, "net_moment_μB_per_formula_unit": 0.99, "magnetisation_T": 0.043, "site_moments_μB": {"Ca2": 0.08, "Ca4": 0.06}, "spin_polarisation_at_fermi_level_percent": 10, "list_of_orders": [{"order": "parallel spins", "energy_meV_per_magnetic_atom": 0}, {"order": "no moments", "energy_meV_per_magnetic_atom": 87}]}, "structure": {"cell": {"a": 4.035, "b": 13.181, "c": 20.225}, "sites": [["Ca", "4a", 0, 0, 0], ["Ca", "4c", 0, 0.1817, 0.25], ["Ca", "8f", 0, 0.2735, 0.5859], ["Ca", "8f", 0, 0.4532, 0.1687], ["P", "4c", 0, 0.8396, 0.25], ["S", "8f", 0, 0.0924, 0.1243], ["S", "8f", 0, 0.3621, 0.0437]], "relaxed_in": "r²SCAN", "starting_structure": "a calculated one from the Alexandria database"}, "ground_state": {"method": "r²SCAN", "program": "dft", "energy_above_hull_meV_per_atom": 53}, "notes_on_the_results": {"notes": ["By their coarse meshes of k-points, the list's energies can be several meV off.", "The magnetic order is undecided, since a rougher run with opposed spins, which are slight within the atomic spheres, ended near or below parallel spins and wasn't followed up. The values are for the lowest of the other states.", "No state is clearly lower than this one, of those found from eight collinear starts. The list's distances and energies, per magnetic atom, are from rougher runs with fewer k-points, on the structure relaxed from parallel spins. With the two compared states relaxed and with the full k-points, the best other state lies 81 meV per magnetic atom higher. Most of the moment lies outside the spheres of the atoms that count as magnetic, so these energies aren't couplings between those atoms' spins. One rougher run, whose opposed spins are slight within the atomic spheres, ended 1.4 meV per magnetic atom below parallel spins, and isn't counted among the other states. So parallel spins may lead by less or not at all. The atoms that count as magnetic here are half of the Ca.", "The minority spin has a gap of 1.45 eV, with the Fermi level within 0.05 eV of its upper edge.", "The ground state's bands, in r²SCAN, touch or overlap only slightly, and that functional can close a real gap."]}}